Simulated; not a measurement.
{"formula": "SrTiO3", "space_group": "R-3c", "property": "point defect", "of": {"defect": "O vacancy"}, "method": {"name": "HSE06 supercell at one k-point, with the atoms held where r²SCAN left them after a search in PBEsol, and corrected for its size", "program": "VASP 6.6.1, with our DFT code for the band gap and the permittivities, and pydefect 0.10.1 for the correction", "known_error": "Seven anion vacancies' levels were 0.5 eV from measured ones on average."}, "notes": ["A shallow level's depth isn't the hybrid's own, since the model takes its mass and permittivity from the study in r²SCAN. In such a compound of Ti, HSE06's gap may be too wide as well as too narrow, and the levels' depths err with it.", "The remaining notes are on the crystal's structure and ground state.", "The gap in r²SCAN is typically 20 to 30% too narrow, by our tests."], "caution": "Some of these results are doubtful; see the notes after them.", "values": {"host_band_gap_eV": 3.4, "stable_charges": [2, 1, 0], "further_charges_may_be_stable": true, "transition_levels": [{"charges": "+2/+1", "above_valence_band_eV": 3.4, "below_conduction_band_eV": 0.0, "kind": "shallow donor"}, {"charges": "+1/0", "above_valence_band_eV": 3.4, "below_conduction_band_eV": 0.0, "kind": "shallow donor"}]}, "structure": {"cell": {"a": 5.526, "c": 13.518}, "sites": [["Sr", "6a", 0, 0, 0.25], ["Ti", "6b", 0, 0, 0], ["O", "18e", 0.4815, 0, 0.25]], "relaxed_in": "r²SCAN", "starting_structure": "a calculated one from the Open Quantum Materials Database"}, "ground_state": {"method": "r²SCAN", "program": "our DFT code", "energy_above_hull_meV_per_atom": 0, "magnetic_order": "none"}, "notes_on_the_results": {"notes": ["By its imaginary polar vibration the perfect crystal would distort at 0 K, and these numbers are for the undistorted form.", "Charges from +2 to 0 were calculated, in a supercell of 60 atoms whose images lie 9.6 Å apart. There, at one mean-value k-point, away from Γ, VASP relaxed six defect structures with PBEsol, and then, with r²SCAN, the best at each charge that the defect held. A relaxation stops, often at its first step in the second functional, once it is predicted to gain under 4 meV more in the first or 8 meV in the second, and that gain is counted. One that runs out of steps may have up to 50 meV left. The size correction (after Kumagai and Oba) uses a static permittivity taken as over 200. In our DFT code's perturbation theory with r²SCAN a polar vibration is imaginary, at 92i cm⁻¹, so the crystal has no static permittivity of its own, and that vibration is taken as real and very soft.", "VASP then ran HSE06 on two of the defect's structures and on the perfect cell, with the atoms held. Those are the states that were stable in r²SCAN or might become so, and the hybrid hasn't tested any other charge. The valence-band top is the perfect cell's highest level, moved by r²SCAN's step from its k-point to the true top, and the gap of 3.4 eV is HSE06's by our DFT code.", "As the Fermi level rises through the gap, the defect's charge goes from +2 to +1, then 0. (+2/+1) is shallow: no deeper state of its electron was found, and a hydrogen-like model with a calculated band mass of 0.86 free-electron masses binds it by under 0.01 eV. (+1/0) is shallow: no deeper state of its electron was found, and a hydrogen-like model with a calculated band mass of 0.86 free-electron masses binds it by under 0.01 eV. No negative state was found to be stable in the gap.", "Counting from the valence-band top, the study from r²SCAN's energies, in the same gap, has (+2/+1) shallow, under 0.01 eV from the conduction-band bottom by a hydrogen-like model; (+1/0) shallow, under 0.01 eV from the conduction-band bottom by a hydrogen-like model.", "At a charge of +2, its 2 nearest Ti (at first 1.96 Å away) move about 0.15 Å outwards.", "In HSE06 some of the charge is in a band at a charge of +1, so that state is left out.", "No run was made at a negative charge, since the search stops where PBEsol shows no level of the defect's own for more electrons, so such a state isn't ruled out.", "These further numbers aren't settled. A state at a charge of +1 isn't counted, since some of the charge is in a band. If it is counted, then by HSE06's own states, at +2 and +1, (+2/+1) lies 0.18 eV inside the conduction band. The energy of so spread an electron depends on the cell. At its one k-point, the perfect crystal's lowest empty level lies 0.35 eV above the conduction-band bottom, and the electron gains up to 0.18 eV by exchange with itself."]}, "run_times": {"this_property": ["Our DFT code, r²SCAN single point, 2 runs (10 atoms): 6 s (4×4×4 k-mesh) and 6 s (7×7×7 k-mesh) on 4 vCPUs (AMD EPYC).", "Our DFT code, HSE06 single point (10 atoms, 4×4×4 k-mesh): 10 s on 16 vCPUs (AMD EPYC).", "Our DFT code, r²SCAN single point with band energies (10 atoms, 243 k-points, bands at 4 k-points): 7 s on 4 vCPUs (AMD EPYC).", "Our DFT code, r²SCAN DFPT Γ-point phonons, permittivity and Born charges with their ground state (10 atoms, 5×5×5 k-mesh, further k-points of its own for the field's response): 19 s on 16 vCPUs (AMD EPYC).", "pydefect, finite-size charge corrections, 7 runs: 2 to 3 s each on 4 vCPUs, summing to 16 s.", "Its runs, timed or not, include those on the perfect crystal, and the semilocal search for the defect's structures."]}}